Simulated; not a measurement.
{"material": "perovskite SrZrO₃, stress-free", "wanted": "its permittivity, soft modes and gap, as a capacitor's dielectric", "series": ["perovskite SrMO₃, stress-free: M changes", "perovskite AZrO₃, stress-free: A changes"], "method": "Plane-wave PAW DFT in VASP 6.6.1 (a patched build, r10), at 0 K and without spin, in a neutral periodic cell, Sr₄Zr₄O₁₂. It has a cutoff of 600 eV, mostly the GW potentials, a correction for Pulay stress, and 16 k-points, moved a quarter of a step off Γ. The learned potential PET-MAD searched for distortions from 34 shaken starts, and PBEsol relaxed its lowest minimum. Each functional relaxed the atoms and the lattice itself, and went on downhill wherever a vibration at Γ was unstable, alone or with a strain, whose stiffness was taken from the learned potential. So only distortions with this cell's period were tried. Force constants are by central differences: along all 57 directions in PBEsol, and along the soft and polar ones (10 in r²SCAN+rVV10 and 11 in the LDA) in the others, with PBEsol's between the rest. Optical permittivities and Born charges are by perturbation theory, which VASP doesn't have for meta-GGAs. So each permittivity that is labelled r²SCAN+rVV10 has that functional's structure and forces, but PBEsol's optical part and Born charges on that structure. For fields of 1 MV/cm, the atoms are relaxed at fixed strain under the field's forces on their zero-field Born charges, with the symmetry that the field leaves. Gaps are on a finer mesh through Γ. A hybrid's is for the r²SCAN+rVV10 structure, as PBEsol's gap there plus the hybrid's change from it on a coarse mesh. The dielectric-dependent hybrid is PBE0 with its share of exact exchange set to 1 over PBEsol's mean optical permittivity there.", "definitions": "Permittivities are relative and at fixed strain, for one domain with classical ions at 0 K, and have no part from moving walls, hopping defects or carriers. a, b and c are the conventional axes of the ideal perovskite structure, as this cell deforms them. Where it shears them, values along a, b and c are along the three perpendicular directions that lie nearest to them. A mean is a third of the trace. A numerical range is for every force constant being 0.1 eV/Å² stiffer or softer, and a permittivity is given as over a value where a direction that carries a dipole is too flat to resolve. The permittivity between two fields is the change in electric displacement over the change in field, each applied to the relaxed cell. An axis's soft mode is the lowest transverse vibration that gives at least a tenth of the ions' permittivity along it, or else the one that gives most. Where several give about a tenth, a slight change in the forces can change which that is. A negative frequency is an imaginary one. A polar distortion is one that allows a polarisation which the ions on their ideal sites wouldn't, and may be only a dopant's off-centring. Shifts are from the nearest ideal sites, less the anions' mean shift. Their polarisation has no part from the electrons, and includes that of the atoms that move around a dopant or vacancy, which isn't ferroelectricity. Space groups hold within 0.012 Å, and coordinations are Hoppe's effective ones. A cell's framework is the bonds of the cations on Zr's sites, up to 1.3 times each one's mean length. The cell counts as its phase while it keeps most of the ideal framework's bonds, gains few others, and keeps roughly its shape, so it may be tilted, distorted, or rebuilt around a dopant.", "known_errors": ["Against measurements, where the first method is judged by marks that were set beforehand. In these checks alone, a cell with any polar distortion counts as having a 1/ε of 0, since none of the measured crystals is ferroelectric.", "1/ε of zirconates, hafnates, scandates and like perovskites at room temperature, in r²SCAN+rVV10, PBEsol and the LDA: 22 values are off by a mean 10%, 13% and 11%, or with signs −2.5%, −8% and −2.3% (mark 20%). That passes.", "1/ε between undoped oxides or their axes, in r²SCAN+rVV10, PBEsol and the LDA: 20 changes are off by 23%, 24% and 26% of their mean size (mark 50%); the sign is right in 20, 20 and 20 of 20 (mark 80%). That passes. Scored again afterwards, with each polar cell's own permittivity: 20 changes are off by 24%, 26% and 26% of their mean size; the sign is right in 20, 19 and 20 of 20.", "The permittivity in a field has no check against measurements for such oxides.", "Undoped oxides' soft modes at room temperature, in r²SCAN+rVV10, PBEsol and the LDA: 11 values are off by a mean 17%, 27% and 15%, or with signs −14%, −27% and −9% (mark 15%). That misses.", "Undoped oxides' lattice constants at room temperature, in r²SCAN+rVV10, PBEsol and the LDA: 12 values are off by a mean 0.2%, 0.3% and 1.2%, or with signs −0.2%, −0.3% and −1.2% (mark 0.5%). That passes.", "Undoped oxides' optical permittivity, which for the first method is PBEsol's on its structure, in r²SCAN+rVV10, PBEsol and the LDA: 7 values are off by a mean 15%, 16% and 15%, or with signs 15%, 16% and 15% (mark 10%). That misses.", "Undoped oxides' gaps, mostly optical ones, in HSE06, the dielectric-dependent hybrid, r²SCAN+rVV10, PBEsol and the LDA: 18 values are off by a mean 8%, 6%, 29%, 42% and 40%, or with signs −2.6%, 3.0%, −29%, −42% and −40% (mark 10%); 11 changes are off by 38%, 20%, 38%, 48% and 43% of their mean size (mark 50%); the sign is right in 10, 11, 10, 9 and 10 of 11 (mark 80%). That passes.", "A ferroelectric cell's permittivity is that of one frozen domain. So a dopant or strain that makes it more polar can lower it here, and yet raise it at room temperature, by bringing the Curie point nearer. No such permittivity has a check against measurements.", "A finer k-mesh moved a soft mode's force constant by up to 0.1 eV/Å² in rutile, anatase and SrTiO₃, which is about 3% of a permittivity of 100, and 30% of one of 1,000. Equivalent axes can differ by as much. Four cases were repeated whole on finer meshes, which moved their gaps by under 1%.", "In the first 63 repeats in Quantum ESPRESSO, with other potentials, PBEsol's 1/ε differed by a median 3%. Soft crystals differed more: KTaO₃'s permittivity was about 330 here and 2,500 there, and BaO's 109 and 75.", "The learned potential slightly favours polar forms. Of the first 135 cells that were searched again from another seed, two ended lower, by 1 and 4 meV per formula unit. "], "static_permittivity_along_a_b_c": {"r²SCAN+rVV10": [33.7, 33.7, 35.8], "PBEsol": [36.2, 36.2, 39.5], "LDA": [31.5, 31.5, 35.4]}, "mean_static_permittivity": {"r²SCAN+rVV10": 34.4, "PBEsol": 37.3, "LDA": 32.8}, "principal_static_permittivities": {"r²SCAN+rVV10": [31.8, 35.5, 35.8], "PBEsol": [35.0, 37.3, 39.5], "LDA": [30.3, 32.8, 35.4]}, "optical_permittivity_along_a_b_c": {"PBEsol on the r²SCAN+rVV10 structure": [4.68, 4.68, 4.65], "PBEsol": [4.68, 4.68, 4.65], "LDA": [4.68, 4.68, 4.64]}, "along c (the most polarisable axis in PBEsol)": {"static_permittivity's_numerical_range": {"r²SCAN+rVV10": [34.7, 36.9], "PBEsol": [38.2, 41.0], "LDA": [34.3, 36.6]}, "permittivity_between_fields_of_±1_MV_per_cm": {"r²SCAN+rVV10": 35.9, "PBEsol": 39.4, "LDA": 35.1}, "polarisation_gained_in_each_field_uC_per_cm2": {"r²SCAN+rVV10": [3.09, 3.09], "PBEsol": [3.4, 3.4], "LDA": [3.02, 3.02]}, "energy_stored_in_each_field_J_per_cm3": {"r²SCAN+rVV10": [1.55, 1.55], "PBEsol": [1.69, 1.69], "LDA": [1.5, 1.5]}}, "soft_mode_along_a_b_c_per_cm": {"r²SCAN+rVV10": [146, 146, 118], "PBEsol": [142, 142, 112], "LDA": [153, 153, 115]}, "its_share_of_the_ions'_permittivity": {"r²SCAN+rVV10": [0.16, 0.16, 0.28], "PBEsol": [0.14, 0.14, 0.32], "LDA": [0.13, 0.13, 0.28]}, "the_cell's_lowest_and_highest_optical_vibration_per_cm": {"PBEsol": [93, 776]}, "gap_eV": {"r²SCAN+rVV10": 4.3, "PBEsol": 3.76, "LDA": 3.8, "HSE06": 5.35, "dielectric-dependent hybrid": 5.77}, "dielectric-dependent_hybrid's_share_of_exact_exchange": 0.214, "space_group": {"r²SCAN+rVV10": "Pnma", "PBEsol": "Pnma", "LDA": "Pnma"}, "a_b_c_A": {"r²SCAN+rVV10": [4.103, 4.103, 4.095], "PBEsol": [4.093, 4.093, 4.082], "LDA": [4.059, 4.059, 4.047]}, "angles_deg": {"r²SCAN+rVV10": [90.0, 90.0, 90.4], "PBEsol": [90.0, 90.0, 90.6], "LDA": [90.0, 90.0, 90.6]}, "volume_per_formula_unit_A3": {"r²SCAN+rVV10": 68.93, "PBEsol": 68.39, "LDA": 66.68}, "mean_polar_shift_of_Zr_along_a_b_c_A": {"r²SCAN+rVV10": [0.0, 0.0, 0.0], "PBEsol": [0.0, 0.0, 0.0], "LDA": [0.0, 0.0, 0.0]}, "mean_angle_at_the_anions_that_join_octahedra_deg": {"r²SCAN+rVV10": 155.6, "PBEsol": 155.0, "LDA": 154.1}, "what_explains_them_in_r²SCAN+rVV10": {"by_element": {"Sr": {"mean_bond_A": 2.671, "shortest_bond_A": 2.51, "coordination": 7.8, "largest_shift_A": 0.18, "mean_PBEsol_born_charge_along_a_b_c_e": [2.51, 2.51, 2.45]}, "Zr": {"mean_bond_A": 2.097, "shortest_bond_A": 2.096, "coordination": 6.0, "largest_shift_A": 0.0, "mean_PBEsol_born_charge_along_a_b_c_e": [5.94, 5.94, 5.95]}, "O": {"largest_shift_A": 0.45, "mean_PBEsol_born_charge_along_a_b_c_e": [-2.82, -2.82, -2.8]}}, "framework's_bonds": {"ideal": 24, "lost": 0, "new": 0}, "valence_edge": {"over_the_mean_potential_at_the_oxygen_cores_eV": 121.47, "elements'_shares": {"O": 0.95}}, "conduction_edge": {"over_the_mean_potential_at_the_oxygen_cores_eV": 125.77, "elements'_shares": {"Zr": 0.85, "Sr": 0.08, "O": 0.07}}}, "second_code": {"method": "PBEsol in Quantum ESPRESSO 7.5, with PseudoDojo's norm-conserving potentials at 100 Ry, on VASP's PBEsol structure and k-points. It has its own optical permittivity, Born charges and forces, with the ions free only along VASP's responses to fields. A negative inverse means that this structure is unstable there.", "1000_over_each_principal_static_permittivity": {"VASP": [25.3, 26.8, 28.5], "Quantum ESPRESSO": [24.4, 26.0, 28.3]}, "mean_optical_permittivity": {"VASP": 4.67, "Quantum ESPRESSO": 4.65}, "its_pressure_less_VASP's_GPa": -0.4}, "wholly_in_r²SCAN+rVV10": {"method": "The same structure and force constants, with r²SCAN+rVV10's own optical permittivity and Born charges, from finite fields on a k-mesh of their own. In tests in PBEsol, such meshes made the optical permittivity 2 to 3% too low.", "static_permittivity_along_a_b_c": [32.5, 32.5, 34.6], "optical_permittivity_along_a_b_c": [4.26, 4.26, 4.23]}, "r²SCAN+rVV10_structure": {"cell_A": [[4.088, 4.088, 0.0], [4.118, -4.118, 0.0], [0.0, 0.0, -8.189]], "fractional_positions": {"Sr": "0.9934 0.9693 0.5000; 0.0066 0.0307 0.0000; 0.5066 0.4693 0.5000; 0.4934 0.5307 0.0000", "Zr": "0.0000 0.5000 0.7500; 0.0000 0.5000 0.2500; 0.5000 0.0000 0.7500; 0.5000 0.0000 0.2500", "O": "0.0753 0.5187 0.5000; 0.9247 0.4813 0.0000; 0.2862 0.2860 0.7897; 0.4247 0.0187 0.5000; 0.2862 0.2860 0.2103; 0.5753 0.9813 0.0000; 0.2138 0.7860 0.7897; 0.2138 0.7860 0.2103; 0.7862 0.2140 0.7103; 0.7138 0.7140 0.7103; 0.7862 0.2140 0.2897; 0.7138 0.7140 0.2897"}}, "run_times": ["a search with the learned potential PET-MAD, 4 runs (10 to 20 atoms): 32 to 108 s each on 16 vCPUs (AMD EPYC).", "PBEsol permittivity and Born charges by perturbation theory in Quantum ESPRESSO (20 atoms): 1,328 s on 16 vCPUs (AMD EPYC).", "PBEsol forces on displaced atoms in Quantum ESPRESSO, 3 runs (20 atoms): 322 to 330 s each on 16 vCPUs (AMD EPYC)."]}